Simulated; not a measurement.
{"formula": "Sb2OSe2", "space_group": "C2/m", "property": "electric field gradients and quadrupole couplings", "method": {"name": "r²SCAN+rVV10", "program": "dft", "known_error": "In our tests on 74 crystals, 83 quadrupole couplings of various elements lay typically 10% from the measured ones, and within 25% four times in five, though small ones can be far off."}, "notes": ["The gradients are for atoms at rest. Vzz is the tensor's principal value of largest size. A coupling is the size of eQVzz/h, for the isotope's tabulated quadrupole moment Q (Stone, IAEA, INDC(NDS)-0833, 2021). A site's number counts its element's sites in the structure's order.", "Spin–orbit coupling is left out, which can move the gradients at and beside Sb. In our tests it moved some heavy elements' by next to nothing, and Bi's in Bi₂Se₃ by over half.", "The remaining notes are on the crystal's structure and ground state.", "Without spin–orbit coupling, a narrow gap in r²SCAN+rVV10 of a compound of Sb, Te, Hg or Tl can be too wide as well as too narrow."], "values": {"sites": {"Sb1": {"Vzz_1e21_V_per_m2": -19.5, "asymmetry": 0.02, "Vzz_axis": "towards a neighbouring Se", "isotope": "121Sb", "quadrupole_coupling_size_MHz": 257, "highest_NQR_line_MHz": 77.0}, "Sb2": {"Vzz_1e21_V_per_m2": -30.5, "asymmetry": 0.52, "Vzz_axis": "at 45° to its shortest bond (to O)", "isotope": "121Sb", "quadrupole_coupling_size_MHz": 401, "highest_NQR_line_MHz": 115}, "O": {"Vzz_1e21_V_per_m2": -8.34, "asymmetry": 0.28, "isotope": "17O", "quadrupole_coupling_size_MHz": 5.16, "highest_NQR_line_MHz": 1.53}, "Se1": {"Vzz_1e21_V_per_m2": 23.3, "asymmetry": 0.12}, "Se2": {"Vzz_1e21_V_per_m2": 10.2, "asymmetry": 0.73}}}, "structure": {"cell": {"a": 11.375, "b": 4.107, "c": 10.526, "beta": 103.52}, "sites": [["Sb", "4i", 0.1144, 0, 0.3786], ["Sb", "4i", 0.2009, 0, 0.8713], ["O", "4i", 0.2586, 0, 0.0677], ["Se", "4i", 0.3462, 0, 0.4129], ["Se", "4i", 0.4131, 0, 0.8119]], "relaxed_in": "r²SCAN+rVV10", "starting_structure": "a guess, made by putting other elements into another crystal's structure, and relaxing or resizing it with learned potentials"}, "ground_state": {"method": "r²SCAN+rVV10", "program": "dft", "energy_above_hull_meV_per_atom": 6, "magnetic_order": "none"}, "notes_on_the_results": {"notes": ["By Löwdin's projections, Sb1's p orbital along the axis of Vzz holds 0.90 electrons, and the two across it 0.79 each on average; Sb2's p orbital along the axis of Vzz holds 0.90 electrons, and the two across it 0.59 each on average. These counts move charge from anions to cations, so they compare only between sites with like neighbours, and to about 0.03 electron. In our tests such counts followed large changes of a gradient, but not always those of about 10%.", "The remaining notes are on the crystal's structure and ground state.", "The crystal's relaxation began in space group P-1 with 20 atoms in the primitive cell, and ended within 0.03 Å of the higher symmetry of space group C2/m."]}, "run_times": {"this_property": ["r²SCAN+rVV10 single point with electric field gradients (10 atoms, 180 k-points): 12 s on 16 vCPUs (Intel Xeon).", "r²SCAN+rVV10 single point (10 atoms, 180 k-points): 23 s on 16 vCPUs (Intel Xeon).", "Together these used 9.3 vCPU-minutes."]}}